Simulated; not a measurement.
{"material": "amorphous SiO₂/largely crystalline HfO₂ with an oxide layer of 75% Sc and 25% Al", "family": "dipole layers between amorphous silica and largely crystalline hafnia", "design": {"dopant": "Sc", "codopant": "Al", "share": 25}, "added_cations_1e14_per_cm2": {"Al": 1.81, "Sc": 5.44}, "method": "Learned potentials made this structure. NEP89 quenched the two films, and PET-MAD relaxed them, and then, with every mass set to 25 u, melted the middle of the stack at 5000 K, held it at 3200 K for 4.5 ps, cooled it to 1400 K in 9 ps and then to 100 K, and relaxed it. r²SCAN at 500 eV (PAW, Γ point, dipole correction) then relaxed it for up to 12 steps, towards 0.12 eV/Å. Atoms tagged 0 stayed where the potentials put them, and those tagged 2 moved as one body. The undoped stacks' and crystalline oxides' values were calculated beforehand in the DFT code, with the same PAW files. A threshold shift is the vacuum step of a blank, which is the same stack with a layer of HfO₂, less this stack's.", "check_against_measurements": "This method missed its check: for six elements, differences between mean shifts were 0.32 V off, where 0.25 was allowed and predicting no change gives 0.44. That supports a large change's direction, and not its size. The other quantities are unchecked. Measured with Al alone, in other stacks: +40 mV for each 10¹⁴/cm² (Suarez-Segovia et al., IEEE Electron Device Letters), and +0.12 V for 0.56 nm of its oxide (Zheng et al., IEEE Transactions on Electron Devices, 2022). Measured with Sc alone, in other stacks: −0.05 V for a whole film of its oxide, with fixed charge taken out (Adachi et al., ECS Transactions 11(4), 157, 2007).", "limits": "There is no silicon channel, gate metal or fixed charge, and the layer was put at the interface by hand. The potentials have no explicit long-range electrostatics. PET-MAD's energies favour large dipoles more than r²SCAN's do, so it probably exaggerates differences between layers. The slab's free faces can set its gap. The melt's height is fixed by an assumed volume for each oxide, which the added thickness mostly repeats.", "note": "This is one small glass. Its step scatters from glass to glass by 0.6 to 1.2 V, depending on the layer, so only the mean of many is a prediction. A state's shares are as the DFT code divides it among the atoms, and another division would give other shares.", "zero_of_the_shifts": "The blank only adds HfO₂ to HfO₂, which should shift nothing, yet its vacuum step lies 0.26 ± 0.05 V from that of the stack with no layer, for an unknown cause. So the zero of these shifts is unsure by about that much, and those from the blank were mostly more negative than the measured ones. This layer's mean shift is negative from the blank and positive from the stack with no layer, so the calculation doesn't show which way it moves a threshold.", "threshold_shift_of_all_cells_V": {"mean": -0.063, "standard_error": 0.067, "cells": 127, "mean_from_the_stack_with_no_layer": 0.198}, "r2SCAN": {"vacuum_step_hafnia_less_silica_eV": -0.601, "slab_gap_eV": 4.384, "highest_filled_state_shares": {"O": 0.95, "Si": 0.0, "Hf": 0.05, "Sc": 0.0, "Al": 0.0}, "lowest_empty_state_shares": {"O": 0.23, "Si": 0.0, "Hf": 0.09, "Sc": 0.67, "Al": 0.0}, "threshold_shift_V": -0.196, "largest_force_left_eV_per_angstrom": 0.087, "dopants": {"Al": {"effective_coordination_number": 4.39, "oxygen_bond_angstrom": 1.817, "share_of_its_oxygens_on_Si": 0.25, "share_of_its_oxygens_on_Hf": 0.75}, "Sc": {"effective_coordination_number": 4.65, "oxygen_bond_angstrom": 2.086, "share_of_its_oxygens_on_Si": 0.27, "share_of_its_oxygens_on_Hf": 0.73}}, "Si_O_Si_bridges": 44, "oxygens_on_one_Si": 8, "O_O_bonds": 0}, "structure_from_the_learned_potentials": {"cell_angstrom": [10.5, 10.5, 29.0], "elements": "O Si O O Si O O O Si O O O Si Si O O Si O O Si Si Si O O O O O O O Si Si O O Si O Si Si O Si O O O O O O O Si O O Si O Si O Si O Si O O O Si O O O Si O O Si Si O O O O O O Hf O O Hf O Hf O Hf O O Hf O O O O O O Hf O O Hf Hf O O Hf O Hf O O O O O O Hf Hf Hf O Hf O Hf Hf O Hf O O O O Hf O O O Hf Hf O O Hf O O O Hf O O Hf O O O Hf O O O Sc Al O O O O O Sc Al Sc O O Sc O O Sc O O Sc O", "tags": "11101001111001111000000001101101110011010000100011111010011010010000101122212222121121212211212111112211211111222112112211221221122212111222122111111111111111111111", "positions_angstrom": [[0.889, 9.933, 12.068], [8.122, 1.576, 12.844], [5.937, 6.108, 9.353], [5.727, 4.44, 7.51], [3.946, 8.692, 13.254], [9.86, 3.636, 6.11], [4.069, 10.345, 7.849], [7.299, 8.047, 10.603], [0.618, 1.033, 12.013], [6.865, 3.777, 9.826], [4.499, 1.449, 12.808], [3.89, 1.062, 5.506], [5.192, 7.603, 6.294], [7.22, 2.188, 9.837], [0.654, 5.523, 10.547], [3.103, 6.016, 9.511], [1.527, 6.464, 9.548], [2.062, 2.992, 5.859], [9.553, 6.292, 6.268], [6.739, 4.906, 8.668], [4.602, 10.347, 6.304], [10.162, 10.208, 6.736], [0.714, 2.523, 8.046], [4.682, 3.587, 5.422], [3.867, 2.398, 7.765], [7.44, 0.481, 13.849], [7.749, 2.98, 13.629], [0.279, 1.008, 5.939], [8.733, 2.046, 9.184], [8.44, 8.611, 9.566], [3.622, 2.554, 6.145], [1.351, 8.002, 10.124], [1.838, 1.858, 12.683], [5.843, 8.563, 11.04], [6.201, 0.14, 6.471], [4.479, 6.776, 9.138], [0.361, 8.636, 11.273], [0.563, 1.524, 10.469], [4.22, 1.172, 8.791], [3.556, 1.037, 10.254], [7.399, 4.626, 5.534], [4.439, 8.884, 5.596], [8.222, 4.952, 7.981], [5.248, 6.187, 5.5], [5.87, 1.489, 9.158], [1.017, 6.368, 7.976], [5.783, 4.693, 5.917], [9.318, 7.638, 8.604], [0.903, 5.176, 13.238], [3.07, 1.782, 13.724], [3.424, 9.77, 12.199], [4.346, 0.423, 11.543], [9.717, 1.387, 12.721], [8.778, 4.847, 6.434], [5.714, 10.178, 11.105], [7.301, 9.563, 6.974], [8.658, 9.953, 6.195], [9.027, 5.186, 17.471], [3.014, 7.438, 13.339], [10.303, 7.266, 7.36], [7.417, 1.689, 11.379], [10.142, 0.188, 8.29], [4.367, 7.405, 7.665], [10.488, 5.738, 12.047], [7.586, 9.566, 8.576], [0.325, 8.695, 6.706], [10.347, 1.604, 9.058], [0.586, 2.57, 6.431], [8.986, 5.202, 12.153], [6.732, 8.081, 6.571], [9.508, 9.239, 10.588], [4.614, 8.032, 10.162], [8.789, 9.433, 21.563], [5.289, 6.71, 21.763], [1.79, 8.185, 23.148], [7.127, 8.187, 19.369], [3.531, 1.789, 23.572], [0.036, 0.348, 22.042], [5.282, 4.181, 21.566], [0.036, 5.597, 22.049], [3.537, 5.202, 19.96], [5.291, 8.184, 23.153], [4.759, 1.333, 16.302], [5.261, 9.878, 17.627], [7.037, 0.346, 22.05], [3.641, 8.014, 18.844], [7.035, 1.786, 23.577], [4.83, 2.41, 19.026], [0.039, 9.48, 23.516], [1.787, 6.71, 21.76], [0.251, 0.242, 19.874], [8.74, 4.429, 19.399], [1.786, 1.461, 21.756], [7.172, 3.318, 18.226], [8.783, 2.933, 23.153], [1.886, 9.589, 19.481], [3.634, 10.45, 19.969], [8.931, 8.098, 17.298], [5.3, 4.254, 19.34], [9.991, 2.844, 16.366], [1.784, 2.932, 23.15], [7.042, 9.48, 23.526], [6.812, 0.262, 19.664], [7.385, 1.427, 16.297], [3.539, 7.04, 23.572], [1.621, 5.867, 18.04], [4.802, 6.548, 15.776], [5.374, 9.091, 19.483], [6.112, 1.331, 18.014], [6.04, 7.236, 14.436], [0.036, 1.786, 23.573], [3.537, 5.597, 22.047], [8.788, 6.711, 21.762], [3.338, 6.649, 17.377], [1.708, 4.473, 19.475], [8.786, 1.463, 21.76], [0.46, 8.616, 16.779], [9.125, 0.053, 17.741], [3.541, 9.483, 23.524], [0.04, 7.038, 23.577], [10.189, 9.72, 15.374], [8.874, 9.16, 19.156], [5.294, 9.431, 21.567], [5.287, 1.459, 21.763], [6.966, 5.284, 19.954], [8.79, 8.184, 23.15], [7.036, 5.596, 22.051], [10.473, 5.367, 19.978], [2.434, 8.14, 16.223], [3.536, 0.347, 22.046], [7.027, 4.229, 23.527], [1.793, 9.432, 21.563], [9.709, 2.77, 19.259], [5.283, 2.934, 23.152], [6.184, 3.647, 15.583], [1.841, 10.331, 17.527], [3.584, 10.166, 16.283], [8.778, 4.183, 21.569], [7.041, 7.036, 23.578], [1.784, 4.181, 21.567], [8.092, 3.522, 16.366], [0.029, 4.228, 23.523], [3.532, 4.232, 23.524], [4.484, 4.927, 17.625], [1.617, 6.567, 14.393], [8.826, 6.633, 16.185], [0.043, 7.41, 12.304], [5.45, 8.142, 12.6], [7.713, 7.837, 15.211], [2.733, 0.581, 14.748], [2.419, 5.276, 15.707], [0.701, 4.563, 16.615], [7.901, 4.767, 13.439], [5.975, 1.849, 14.765], [0.093, 6.777, 15.798], [6.385, 5.636, 13.442], [8.363, 9.96, 15.786], [3.65, 3.082, 14.428], [8.455, 5.167, 15.102], [0.078, 1.604, 18.024], [1.534, 3.212, 17.982], [0.347, 8.36, 18.875], [4.396, 4.483, 15.612], [4.612, 9.137, 14.686]]}, "structure_after_r2SCAN": {"cell_angstrom": [10.5, 10.5, 29.0], "elements": "O Si O O Si O O O Si O O O Si Si O O Si O O Si Si Si O O O O O O O Si Si O O Si O Si Si O Si O O O O O O O Si O O Si O Si O Si O Si O O O Si O O O Si O O Si Si O O O O O O Hf O O Hf O Hf O Hf O O Hf O O O O O O Hf O O Hf Hf O O Hf O Hf O O O O O O Hf Hf Hf O Hf O Hf Hf O Hf O O O O Hf O O O Hf Hf O O Hf O O O Hf O O Hf O O O Hf O O O Sc Al O O O O O Sc Al Sc O O Sc O O Sc O O Sc O", "tags": "11101001111001111000000001101101110011010000100011111010011010010000101122212222121121212211212111112211211111222112112211221221122212111222122111111111111111111111", "positions_angstrom": [[0.935, 9.944, 12.042], [8.168, 1.537, 12.779], [5.929, 6.095, 9.358], [5.727, 4.44, 7.51], [4.0, 8.578, 13.154], [9.86, 3.636, 6.11], [4.069, 10.345, 7.849], [7.346, 8.011, 10.573], [0.674, 1.046, 12.006], [6.867, 3.767, 9.812], [4.553, 1.367, 12.776], [3.89, 1.062, 5.506], [5.192, 7.603, 6.294], [7.232, 2.178, 9.802], [0.595, 5.555, 10.538], [3.096, 6.031, 9.527], [1.512, 6.472, 9.556], [2.062, 2.992, 5.859], [9.553, 6.292, 6.268], [6.739, 4.906, 8.668], [4.602, 10.347, 6.304], [10.162, 10.208, 6.736], [0.714, 2.523, 8.046], [4.682, 3.587, 5.422], [3.867, 2.398, 7.765], [7.506, 0.411, 13.751], [7.763, 2.933, 13.544], [0.279, 1.008, 5.939], [8.742, 2.063, 9.135], [8.466, 8.627, 9.557], [3.622, 2.554, 6.145], [1.354, 8.017, 10.111], [1.905, 1.851, 12.684], [5.895, 8.54, 10.993], [6.201, 0.14, 6.471], [4.479, 6.776, 9.138], [0.367, 8.66, 11.256], [0.588, 1.53, 10.457], [4.22, 1.172, 8.791], [3.575, 1.006, 10.252], [7.399, 4.626, 5.534], [4.439, 8.884, 5.596], [8.222, 4.952, 7.981], [5.248, 6.187, 5.5], [5.874, 1.487, 9.133], [1.017, 6.368, 7.976], [5.783, 4.693, 5.917], [9.318, 7.638, 8.604], [0.847, 5.183, 13.204], [3.159, 1.745, 13.71], [3.471, 9.682, 12.135], [4.382, 0.36, 11.514], [9.773, 1.402, 12.705], [8.778, 4.847, 6.434], [5.768, 10.15, 11.077], [7.301, 9.563, 6.974], [8.658, 9.953, 6.195], [9.19, 5.033, 17.39], [3.082, 7.32, 13.226], [10.303, 7.266, 7.36], [7.47, 1.641, 11.315], [10.142, 0.188, 8.29], [4.367, 7.405, 7.665], [10.417, 5.776, 12.044], [7.586, 9.566, 8.576], [0.325, 8.695, 6.706], [10.347, 1.604, 9.058], [0.586, 2.57, 6.431], [8.894, 5.275, 12.171], [6.732, 8.081, 6.571], [9.526, 9.288, 10.564], [4.648, 8.058, 10.112], [8.952, 9.298, 21.451], [5.452, 6.575, 21.65], [1.953, 8.049, 23.036], [7.23, 8.041, 19.289], [3.694, 1.653, 23.46], [0.199, 0.213, 21.93], [5.446, 4.046, 21.453], [0.199, 5.462, 21.937], [3.714, 5.13, 19.826], [5.455, 8.048, 23.04], [4.875, 1.192, 16.236], [5.372, 9.736, 17.519], [7.2, 0.211, 21.937], [3.724, 7.918, 18.76], [7.198, 1.651, 23.465], [4.931, 2.302, 18.954], [0.202, 9.344, 23.403], [1.95, 6.574, 21.648], [0.427, 0.171, 19.771], [8.872, 4.279, 19.309], [1.949, 1.325, 21.644], [7.208, 3.236, 18.116], [8.946, 2.798, 23.041], [2.032, 9.46, 19.386], [3.788, 10.328, 19.857], [9.02, 7.938, 17.243], [5.456, 4.148, 19.18], [10.142, 2.744, 16.217], [1.947, 2.797, 23.037], [7.206, 9.344, 23.413], [6.991, 0.111, 19.512], [7.525, 1.3, 16.239], [3.702, 6.905, 23.46], [1.743, 5.718, 17.931], [4.969, 6.636, 15.822], [5.487, 8.959, 19.373], [6.2, 1.229, 17.919], [6.121, 7.285, 14.425], [0.199, 1.65, 23.461], [3.7, 5.462, 21.935], [8.951, 6.575, 21.649], [3.457, 6.525, 17.304], [1.901, 4.36, 19.37], [8.949, 1.328, 21.648], [0.536, 8.518, 16.732], [9.351, -0.151, 17.585], [3.704, 9.347, 23.411], [0.204, 6.902, 23.464], [10.3, 9.535, 15.234], [8.949, 9.038, 19.076], [5.458, 9.296, 21.455], [5.45, 1.324, 21.651], [7.124, 5.167, 19.844], [8.953, 8.049, 23.038], [7.2, 5.46, 21.938], [10.633, 5.152, 19.872], [2.511, 8.021, 16.136], [3.7, 0.211, 21.934], [7.19, 4.093, 23.414], [1.956, 9.296, 21.45], [9.57, 2.517, 19.035], [5.446, 2.799, 23.039], [6.296, 3.497, 15.563], [1.942, 10.205, 17.432], [3.669, 10.043, 16.216], [8.941, 4.048, 21.456], [7.204, 6.901, 23.465], [1.947, 4.046, 21.454], [8.227, 3.386, 16.313], [0.192, 4.093, 23.41], [3.695, 4.096, 23.411], [4.632, 4.822, 17.46], [1.71, 6.495, 14.367], [8.935, 6.502, 16.125], [-0.005, 7.443, 12.267], [5.514, 8.041, 12.52], [7.851, 7.766, 15.107], [2.822, 0.534, 14.719], [2.597, 5.205, 15.593], [0.841, 4.423, 16.518], [7.837, 4.721, 13.448], [6.055, 1.741, 14.717], [0.192, 6.648, 15.755], [6.24, 5.501, 13.635], [8.499, 9.862, 15.679], [3.804, 3.028, 14.39], [8.484, 5.074, 15.069], [0.194, 1.45, 17.943], [1.604, 3.064, 17.944], [0.457, 8.25, 18.83], [4.666, 4.563, 15.35], [4.671, 9.047, 14.574]]}, "run_times": ["melt and quench of 2 cells with the learned potential PET-MAD, 64 runs (164 atoms): 2,057 to 5,938 s each on 4 vCPUs (AMD EPYC, Intel Xeon).", "r²SCAN relaxation, 128 runs (164 atoms): 103 to 852 s each on 16 vCPUs (AMD EPYC, Intel Xeon).", "HSE06 single point, 4 runs (164 atoms): 403 to 654 s each on 16 vCPUs (AMD EPYC)."]}